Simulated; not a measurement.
{"material": "HfGa₃ on Ga₂AsSb(001)", "family": "metallic compounds on III–V and II–VI semiconductors", "design": {"semiconductor": "Ga2AsSb", "face": "(001)", "contact": "HfGa3"}, "name": "HfGa₃ on Ga₂AsSb(001)", "semiconductor": "Ga2AsSb", "semiconductor_face": "(001)", "contact": "HfGa3", "contact_structure": "relaxed from COD 1522705", "contact_space_group": "I4/mmm", "spin": "none, so any magnetic order is left out", "terminating_element": null, "segregated_element": null, "method": "Periodic cells of alternating semiconductor and contact, each with two interfaces and its own orientation of the contact, which takes the strain. The learned potential PET-MAD chose each cell's endings and arrangement. Our DFT code then relaxed all but the semiconductor's middle in r²SCAN (PAW, 480 eV). A barrier joins r²SCAN's Fermi level to the bulk's HSE06 band edges through the electrostatic potential in that middle, with spin–orbit coupling in the valence edge. It and the interface energy are means of the cell's two interfaces. The interface energy is against the bulk semiconductor and the strained contact, whose strain energy is the learned potential's, at the chemical potentials given, which are in the middle of any range that is left free, and against the pure element for any added atoms. That with no reservoir has each cell at the potentials that favour it least, of those that the two crystals allow with the difference between the two mixed elements held as given. A relaxation has settled once its forces are under 0.12 eV/Å and the next step promises under 0.03 eV, or once they are under 0.35 eV/Å and two steps have gained under 0.03 eV.", "check_against_measurements": {"summary": "This method failed its comparison with measurements on such contacts. Against 47 published barriers of cleanly laid contacts on III–V crystals, nearly all pure metals and two on an antimony-covered face, it was 0.30 eV off (root mean square), and 0.19 eV too low on average. The difference between two contacts on one crystal was 0.22 eV off, which is worse than the 0.17 eV of predicting none, though the difference between two semiconductors under one metal did beat that. These compounds, the ordered alloys and interface energies are unchecked. So these values are this method's, and aren't known to be a real contact's.", "properties": {}}, "notes": ["with one cell, the barrier is that of the arrangement found, and another search could give a different one", "arsenic's chemical potential is against its layers as r²SCAN relaxed them, which lie much further apart than in grey arsenic", "every interface is clean and at 0 K; the search lets the outer 3 to 4 Å of each crystal mix, which for a reactive metal can take up most or all of the contact, as that may be only 11 Å thick", "the search is short and can miss the lowest arrangement, and the barriers have no image lowering or band bending", "the k-mesh is shifted to leave out the zone's centre, so states at a band's very edge aren't sampled; a negative barrier means that the Fermi level lies in the band, and its size is rough", "VASP supplied the band edges' small steps from the k-mesh to the true extrema, and the spin–orbit shift", "the two mixed elements' chemical potentials differ as the energies of formation of GaAs and GaSb do, or as nearly as the contact allows", "Ga₂AsSb is an ordered crystal, which stands for the alloy with equal parts", "a parent compound's calculated gap is 0.2 to 0.4 eV too narrow, so this crystal's is probably narrower than the real alloy's"], "caution": "Some of these results are doubtful; see the notes after them.", "electron_barrier_eV": 0.18, "hole_barrier_eV": 0.23, "hse06_band_gap_eV": 0.41, "interface_energy_J_per_m2": 0.95, "interface_energy_with_no_reservoir_J_per_m2": 1.27, "values_are": "means over the cells", "cells_without_a_result": 0, "barrier_standard_error_eV": 0.14, "barrier_standard_error_is": "from the 0.14 eV by which such a contact's cells usually scatter", "chemical_potentials_against_the_elements_eV": {"Ga": -0.2, "As": -0.63, "Sb": -0.2, "Hf": -1.05}, "cells": [{"contact_face": "(001)", "contact_strains_percent": [-3.2, -3.2], "area_angstrom2": 69.7, "formula": "As20Ga83Hf19Sb20", "electron_barrier_eV": 0.18, "hole_barrier_eV": 0.23, "interface_energy_J_per_m2": 0.95, "rough_electron_barriers_at_the_semiconductors_upper_and_lower_faces_from_the_field_in_its_middle_eV": [0.1, 0.26], "k_mesh": [4, 4, 1], "largest_force_eV_per_angstrom": 0.036, "relaxation_settled": true, "thickest_mixed_layer_angstrom": 0.0, "contact_atoms": 66, "contact_atoms_over_3.6_angstrom_from_the_semiconductors": 45, "structure_from_the_learned_potential": {"lattice_angstrom": [[8.351, 0.0, 0.0], [0.0, 8.351, 0.0], [-3.163, -3.369, 44.026]], "species": ["Ga", "Ga", "Ga", "Ga", "Ga", "Ga", "Ga", "Ga", "Ga", "Ga", "Ga", "Hf", "Hf", "Hf", "Hf", "Hf", "Ga", "As", "As", "As", "As", "Ga", "Ga", "Ga", "Ga", "Sb", "Sb", "Sb", "Sb", "Ga", "Ga", "Ga", "Ga", "As", "As", "As", "As", "Ga", "Ga", "Ga", "Ga", "Sb", "Sb", "Sb", "Sb", "Ga", "Ga", "Ga", "Ga", "As", "As", "As", "As", "Ga", "Ga", "Ga", "Ga", "Sb", "Sb", "Sb", "Sb", "Ga", "Ga", "Ga", "Ga", "As", "As", "As", "As", "Ga", "Ga", "Ga", "Ga", "Sb", "Sb", "Sb", "Sb", "Ga", "Ga", "Ga", "Ga", "As", "As", "As", "As", "Ga", "Ga", "Ga", "Ga", "Sb", "Sb", "Sb", "Sb", "Ga", "Ga", "Hf", "Hf", "Hf", "Ga", "Ga", "Hf", "Ga", "Ga", "Ga", "Ga", "Ga", "Ga", "Ga", "Ga", "Ga", "Ga", "Ga", "Ga", "Ga", "Ga", "Ga", "Ga", "Hf", "Hf", "Hf", "Hf", "Hf", "Ga", "Ga", "Ga", "Ga", "Ga", "Ga", "Ga", "Ga", "Ga", "Ga", "Ga", "Ga", "Ga", "Ga", "Ga", "Hf", "Hf", "Hf", "Hf", "Hf"], "cartesian_positions_angstrom": [[2.348, 2.548, -16.83], [3.182, 5.039, -16.794], [4.001, 7.578, -16.786], [4.845, 1.708, -16.805], [1.496, 0.05, -16.806], [8.205, 3.386, -16.809], [5.706, 4.198, -16.776], [6.521, 6.717, -16.751], [7.345, 0.888, -16.778], [0.673, 5.879, -16.777], [4.851, 5.861, -14.501], [0.768, 1.793, -14.624], [3.978, 3.283, -14.577], [2.324, 6.726, -14.574], [7.474, 4.948, -14.496], [5.606, 0.108, -14.468], [8.178, 7.592, -14.348], [6.578, 2.487, -13.899], [3.108, 0.836, -13.658], [1.593, 4.187, -13.503], [5.576, 4.214, -12.46], [6.297, 6.878, -12.06], [2.046, 6.437, -11.894], [2.196, 2.314, -11.782], [6.237, 1.206, -11.7], [4.209, 6.306, -10.328], [0.017, 1.987, -10.305], [8.285, 6.317, -10.315], [4.248, 2.126, -10.158], [8.298, 4.17, -8.767], [4.123, 8.329, -8.642], [4.226, 4.274, -8.646], [0.046, 8.319, -8.628], [6.26, 8.364, -7.301], [6.289, 4.193, -7.271], [2.086, -0.02, -7.23], [2.069, 4.18, -7.351], [6.271, 6.292, -5.907], [6.263, 2.085, -5.91], [2.082, 6.232, -5.904], [2.086, 2.109, -5.917], [8.351, 6.264, -4.326], [0.0, 2.088, -4.326], [4.176, 6.264, -4.326], [4.176, 2.088, -4.326], [0.0, 0.0, -2.748], [0.0, 4.176, -2.748], [4.176, 0.0, -2.748], [4.176, 4.176, -2.748], [6.264, 8.351, -1.374], [6.264, 4.176, -1.374], [2.088, 0.0, -1.374], [2.088, 4.176, -1.374], [6.264, 6.264, 0.0], [6.264, 2.088, 0.0], [2.088, 6.264, 0.0], [2.088, 2.088, 0.0], [8.351, 6.264, 1.579], [0.0, 2.088, 1.579], [4.176, 6.264, 1.579], [4.176, 2.088, 1.579], [0.0, 0.0, 3.158], [0.0, 4.176, 3.158], [4.176, 0.0, 3.158], [4.176, 4.176, 3.158], [6.264, 8.351, 4.531], [6.264, 4.176, 4.531], [2.088, 0.0, 4.531], [2.088, 4.176, 4.531], [6.261, 6.257, 5.908], [6.27, 2.094, 5.895], [2.076, 6.256, 5.922], [2.086, 2.097, 5.897], [4.182, 2.13, 7.461], [0.001, 2.085, 7.488], [4.178, 6.225, 7.495], [8.332, 6.241, 7.527], [4.204, 0.02, 8.961], [0.005, 0.007, 9.077], [8.31, 4.14, 9.117], [4.179, 4.158, 9.135], [2.176, 8.332, 10.363], [6.212, 0.062, 10.404], [2.056, 4.165, 10.494], [6.253, 4.155, 10.582], [2.08, 2.027, 11.771], [6.266, 6.37, 11.777], [2.234, 6.3, 11.801], [6.119, 2.033, 11.986], [0.066, 6.76, 13.262], [0.02, 1.456, 13.368], [4.302, 6.149, 13.504], [3.934, 1.978, 13.732], [7.476, 3.059, 15.595], [6.066, 7.123, 15.736], [5.036, 4.269, 15.754], [3.327, 7.715, 15.787], [1.834, 2.482, 15.808], [2.504, 5.064, 15.822], [5.451, 1.345, 15.897], [8.323, 5.674, 15.919], [0.44, 0.07, 15.944], [4.223, 5.896, 18.048], [2.537, 0.875, 18.06], [3.406, 3.349, 18.062], [6.678, 5.013, 18.084], [1.7, 6.719, 18.088], [0.01, 1.696, 18.088], [0.864, 4.167, 18.114], [4.984, 0.022, 18.181], [7.543, 7.49, 18.162], [5.848, 2.553, 18.193], [3.358, 7.534, 20.431], [0.022, 5.852, 20.36], [5.036, 4.193, 20.421], [1.698, 2.518, 20.259], [6.703, 0.849, 20.733], [4.2, 1.689, 20.387], [0.848, 0.014, 20.363], [5.866, 6.703, 20.366], [2.533, 5.028, 20.382], [7.545, 3.339, 20.375], [5.001, -0.001, 22.7], [1.694, 6.689, 22.666], [6.708, 5.026, 22.658], [3.343, 3.353, 22.66], [0.05, 1.707, 22.693], [2.518, 0.854, 22.652], [7.552, 7.502, 22.693], [4.192, 5.848, 22.668], [0.858, 4.192, 22.662], [5.848, 2.544, 22.7], [4.194, 1.682, 25.069], [0.859, 0.015, 25.04], [5.867, 6.688, 25.06], [2.529, 5.022, 25.113], [7.538, 3.354, 25.117], [5.03, 4.185, 24.918], [1.694, 2.522, 24.941], [6.701, 0.85, 24.924], [3.362, 7.526, 24.926], [0.023, 5.856, 24.919]]}, "structure_relaxed_in_r2scan": {"lattice_angstrom": [[8.351, 0.0, 0.0], [0.0, 8.351, 0.0], [-3.23, -3.332, 44.14]], "species": ["Ga", "Ga", "Ga", "Ga", "Ga", "Ga", "Ga", "Ga", "Ga", "Ga", "Ga", "Hf", "Hf", "Hf", "Hf", "Hf", "Ga", "As", "As", "As", "As", "Ga", "Ga", "Ga", "Ga", "Sb", "Sb", "Sb", "Sb", "Ga", "Ga", "Ga", "Ga", "As", "As", "As", "As", "Ga", "Ga", "Ga", "Ga", "Sb", "Sb", "Sb", "Sb", "Ga", "Ga", "Ga", "Ga", "As", "As", "As", "As", "Ga", "Ga", "Ga", "Ga", "Sb", "Sb", "Sb", "Sb", "Ga", "Ga", "Ga", "Ga", "As", "As", "As", "As", "Ga", "Ga", "Ga", "Ga", "Sb", "Sb", "Sb", "Sb", "Ga", "Ga", "Ga", "Ga", "As", "As", "As", "As", "Ga", "Ga", "Ga", "Ga", "Sb", "Sb", "Sb", "Sb", "Ga", "Ga", "Hf", "Hf", "Hf", "Ga", "Ga", "Hf", "Ga", "Ga", "Ga", "Ga", "Ga", "Ga", "Ga", "Ga", "Ga", "Ga", "Ga", "Ga", "Ga", "Ga", "Ga", "Ga", "Hf", "Hf", "Hf", "Hf", "Hf", "Ga", "Ga", "Ga", "Ga", "Ga", "Ga", "Ga", "Ga", "Ga", "Ga", "Ga", "Ga", "Ga", "Ga", "Ga", "Hf", "Hf", "Hf", "Hf", "Hf"], "cartesian_positions_angstrom": [[2.422, 2.518, -16.88], [3.262, 5.006, -16.84], [4.079, 7.534, -16.85], [4.911, 1.668, -16.862], [1.562, 0.011, -16.855], [8.299, 3.348, -16.86], [5.797, 4.163, -16.811], [6.622, 6.688, -16.742], [7.417, 0.844, -16.809], [0.761, 5.865, -16.838], [4.974, 5.865, -14.417], [0.83, 1.745, -14.669], [4.093, 3.255, -14.633], [2.41, 6.7, -14.596], [7.622, 4.851, -14.572], [5.665, 0.114, -14.472], [8.246, 7.522, -14.144], [6.663, 2.457, -13.928], [3.142, 0.824, -13.767], [1.736, 4.16, -13.543], [5.702, 4.254, -12.542], [6.224, 6.971, -11.99], [1.996, 6.45, -11.932], [2.172, 2.272, -11.847], [6.219, 1.283, -11.689], [4.14, 6.333, -10.316], [0.02, 1.978, -10.297], [8.265, 6.32, -10.322], [4.188, 2.102, -10.176], [8.282, 4.17, -8.78], [4.091, 8.334, -8.621], [4.237, 4.262, -8.686], [0.047, 8.309, -8.621], [6.25, 8.367, -7.311], [6.28, 4.187, -7.278], [2.068, -0.018, -7.204], [2.069, 4.186, -7.379], [6.269, 6.29, -5.915], [6.264, 2.083, -5.913], [2.081, 6.217, -5.906], [2.082, 2.127, -5.921], [8.351, 6.264, -4.326], [0.0, 2.088, -4.326], [4.176, 6.264, -4.326], [4.176, 2.088, -4.326], [0.0, 0.0, -2.748], [0.0, 4.176, -2.748], [4.176, 0.0, -2.748], [4.176, 4.176, -2.748], [6.264, 8.351, -1.374], [6.264, 4.176, -1.374], [2.088, 0.0, -1.374], [2.088, 4.176, -1.374], [6.264, 6.264, 0.0], [6.264, 2.088, 0.0], [2.088, 6.264, 0.0], [2.088, 2.088, 0.0], [8.351, 6.264, 1.579], [0.0, 2.088, 1.579], [4.176, 6.264, 1.579], [4.176, 2.088, 1.579], [0.0, 0.0, 3.158], [0.0, 4.176, 3.158], [4.176, 0.0, 3.158], [4.176, 4.176, 3.158], [6.264, 8.351, 4.531], [6.264, 4.176, 4.531], [2.088, 0.0, 4.531], [2.088, 4.176, 4.531], [6.268, 6.259, 5.92], [6.267, 2.092, 5.904], [2.075, 6.254, 5.931], [2.077, 2.097, 5.9], [4.168, 2.14, 7.461], [-0.003, 2.085, 7.496], [4.177, 6.229, 7.5], [8.337, 6.253, 7.545], [4.173, 0.03, 8.964], [0.012, 0.021, 9.108], [8.303, 4.139, 9.122], [4.173, 4.163, 9.138], [2.174, 8.362, 10.414], [6.191, 0.05, 10.384], [2.051, 4.182, 10.489], [6.242, 4.138, 10.571], [2.116, 2.083, 11.832], [6.222, 6.348, 11.767], [2.168, 6.299, 11.838], [6.146, 2.006, 11.981], [-0.015, 6.714, 13.296], [0.05, 1.389, 13.363], [4.235, 6.15, 13.496], [4.031, 2.045, 13.781], [7.539, 3.104, 15.394], [6.093, 7.116, 15.685], [5.109, 4.291, 15.723], [3.402, 7.783, 15.783], [1.862, 2.477, 15.776], [2.543, 5.113, 15.712], [5.603, 1.33, 15.928], [8.34, 5.666, 15.928], [0.618, 0.009, 16.039], [4.25, 5.896, 18.001], [2.611, 0.89, 18.083], [3.421, 3.366, 18.042], [6.709, 4.965, 18.1], [1.758, 6.688, 18.099], [0.023, 1.707, 18.048], [0.918, 4.167, 18.106], [5.026, 0.012, 18.218], [7.554, 7.455, 18.192], [5.86, 2.513, 18.229], [3.377, 7.531, 20.454], [0.044, 5.85, 20.438], [5.059, 4.188, 20.438], [1.714, 2.526, 20.363], [6.713, 0.841, 20.501], [4.204, 1.688, 20.412], [0.872, 0.02, 20.378], [5.878, 6.69, 20.4], [2.563, 5.027, 20.389], [7.562, 3.334, 20.374], [5.042, 0.014, 22.706], [1.705, 6.695, 22.697], [6.722, 5.026, 22.686], [3.372, 3.36, 22.705], [0.036, 1.687, 22.687], [2.527, 0.859, 22.695], [7.557, 7.526, 22.698], [4.211, 5.854, 22.7], [0.882, 4.185, 22.695], [5.873, 2.521, 22.709], [4.207, 1.686, 25.147], [0.866, 0.018, 25.141], [5.88, 6.69, 25.135], [2.543, 5.025, 25.199], [7.55, 3.356, 25.103], [5.04, 4.188, 24.955], [1.707, 2.523, 24.983], [6.706, 0.851, 24.944], [3.376, 7.529, 24.955], [0.04, 5.862, 24.934]]}}], "notes_on_the_results": {"notes": ["at electron barriers under 0.19 eV the Fermi level is inside r²SCAN's own conduction band, whose electrons may hold the barrier up", "the search could add or remove atoms at the chemical potentials given, as if from a reservoir, and the interface energy includes what that gained; had the two crystals been their only source, with pure elements left over or the alloy's proportions shifted, the same cells would give 1.27 J/m², or less if those elements reacted in turn", "along (001) this ordered alloy is a stack of pure planes, and the search tried only three of each face's four endings, so which parent compound's layer meets the contact, and a surplus of up to a plane, may come from that limit or from only a slight preference"]}, "run_times": ["structure search with the learned potential PET-MAD (142 atoms): 753 s on 16 vCPUs (AMD EPYC).", "r²SCAN relaxation in our DFT code (142 atoms): 599 s on 16 vCPUs (Intel Xeon).", "r²SCAN single point in our DFT code (142 atoms): 975 s on 60 vCPUs (AMD EPYC)."]}